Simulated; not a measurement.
{"title": "Dissociative adsorption, on bare Cu(111): SiH₂Cl₂ dissociates at its bond to Cl", "sort": "dissociative adsorption", "process": "Steps of this sort occur in chemical vapour and atomic layer deposition. These molecules and this surface are one of many combinations that were calculated for comparison, and need not be a working process.", "equation": "SiH₂Cl₂ → SiH₂Cl* + Cl*", "notation": "A star marks what is bound to the surface.", "surface": "bare Cu(111)", "molecules": ["SiH₂Cl₂, dichlorosilane (DCS)"], "series": [{"series": "on several surfaces: SiH₂Cl₂ dissociates at its bond to Cl", "what_changes": "the surface", "here": "bare Cu(111)"}, {"series": "on bare Cu(111): a precursor of Si dissociates at its bond to Cl", "what_changes": "the rest of the precursor", "here": "SiH₂Cl₂"}, {"series": "on bare Cu(111): SiH₂Cl₂ loses one Cl after another, the first as it arrives from the gas", "what_changes": "the number of ligands already lost", "here": 0}], "method": {"slab": "The slab was cut from the bulk crystal, with 4 atomic layers. The lowest 2 are held at the bulk's places. The cell has r²SCAN+rVV10's own lattice constants. For this record DFT relaxed all but the 32 held atoms of the slab's 64 (Cu₆₄), in a periodic cell of 10.07 by 10.07 Å at 120° (0.88 nm²) that is 25 Å high.", "dft": "Plane-wave PAW DFT in our DFT code, with a cutoff of 510 eV (around which the plane waves fade out), a 4×4 mesh of k-points shifted from Γ by 0.5 and 0.5 of a step, Gaussian smearing of 0.2 eV and a dipole correction. Each gas is one molecule in a box, at the same cutoff. Structures were converged on r²SCAN+rVV10's own forces, to 0.03 eV/Å unless a doubt says otherwise, by our optimiser, in which a learned potential only chooses the next point. Each energy is then a single point with a search for lower electronic states, magnetic ones included. The values in rev-vdW-DF2 and RPBE are such single points on r²SCAN+rVV10's structures, and not those methods' own minima or saddles. RPBE has no dispersion term, so can put a state that dispersion binds, as it does a large adsorbed molecule, far too high.", "search": "Paths were searched with the potential PET-MAD (PET-MAD-S 1.6, learned from r²SCAN without spin), with D3(BJ) added. From 6 choices of reacting atoms it relaxed 224 poses with the bonds half made, tried to climb from 42 of them to saddles, and drove the bonds from 20 other starts, and found 18 paths, repeats included. The choices were of these sorts: over one Cu atom; with the molecule's Si brought to a Cu atom bonded to nine Cu, and its Cl to a Cu atom bonded to nine Cu; with only the ligand brought to a Cu atom bonded to nine Cu. A second learned potential made 160 further searches for saddles and relaxed 200 poses of the adsorbed gas. 6 of the lowest paths were then tried in DFT. The record gives one that runs downhill from the gas if there is one, and otherwise the lowest, preferring those without side reactions. Each saddle has a negative curvature in DFT, and was followed down on both sides. A lower path, or another reaction altogether, may exist. Any barrier between the gas and the path's start wasn't searched for in DFT.", "zero_point_terms": "They are harmonic, from the vibrations of 6 atoms at and around the reacting bonds, with all the others held. Each is for r²SCAN+rVV10's own states, and needn't suit a method whose value is between others.", "warnings": "The optimiser's points go through the program's interface for dynamics, which can warn of a trajectory's energy whenever the search jumps to an unrelated structure. A real change of electronic state at a given structure shows against its single point, and is then listed as a doubt."}, "known_errors": ["This sort of step missed our check against measurements. Against 10 barriers from the gas to the dissociation of H₂, CH₄ and NH₃ on elemental metals, derived from experiments, r²SCAN+rVV10 was off by 0.34 eV on average (55% of their mean size), and too low in 9. Of 24 differences over 0.3 eV between those cases, r²SCAN+rVV10 had the right sign in 24, and was off by 0.26 eV (35%) on average. Most of the references are for a rigid face, where ours relaxes. That of H₂ on Ru is on the way in from the gas, where ours is a later saddle. No precursor was checked.", "In 97 random steps of this kind, searched with one potential, a second search with twice the tries found a path more than 0.1 eV lower, or one with no barrier, in 16, where barriers averaged 0.9 eV. Three slower ones hadn't ended, and neither search can find a mechanism that wasn't among its routes.", "On our structures, mostly of non-metals, VASP's single points repeated 133 of r²SCAN+rVV10's barriers to 0.008 eV on average (1% of their mean size), and 159 reaction energies to 0.012 eV (1%). A finer k-mesh moved such values by under 0.01 eV on average (under 1%), and by 0.17 eV at most.", "Energies are electronic ones, extrapolated to no smearing, with no zero-point, thermal or entropy terms and no spin–orbit coupling. They hold for this slab and coverage, and the slab's size wasn't varied for this case."], "reacting_bonds": {"site_and_mechanism": "with only the ligand brought to a Cu atom bonded to nine Cu", "bonds_to_break": ["Si65–Cl68"], "pairs_that_the_search_drew_together": ["Cl68–Cu60"]}, "outcome": "One saddle was found on the path.", "values": [{"quantity": "barrier", "definition": "The energy of the saddle less that of the path's start.", "eV": {"r²SCAN+rVV10": 0.45, "rev-vdW-DF2": 0.45, "RPBE": 0.54}, "agreement": "The slab's 2 methods with dispersion span 0.00 eV, or 0% of r²SCAN+rVV10's value.", "zero_point_term_to_add_eV": {"r²SCAN+rVV10": 0.0}}, {"quantity": "saddle's energy from the gas", "definition": "The energy of the saddle less that of the reactants apart. It's negative where the saddle lies below the gas's level.", "eV": {"r²SCAN+rVV10": -0.34, "rev-vdW-DF2": 0.08, "RPBE": 1.12}, "agreement": "The slab's 2 methods with dispersion disagree on the sign, and span 0.42 eV, or 124% of r²SCAN+rVV10's value. RPBE, without dispersion, has the opposite sign to r²SCAN+rVV10.", "zero_point_term_to_add_eV": {"r²SCAN+rVV10": -0.07}}, {"quantity": "reverse barrier", "definition": "The energy of the saddle less that of the path's end.", "eV": {"r²SCAN+rVV10": 0.9, "rev-vdW-DF2": 0.77, "RPBE": 0.75}, "agreement": "The slab's 2 methods with dispersion span 0.13 eV, or 14% of r²SCAN+rVV10's value.", "zero_point_term_to_add_eV": {"r²SCAN+rVV10": -0.01}}, {"quantity": "largest rise", "definition": "Each method's own largest rise from one state to a later one, between the reactants and the products, among the states that it calculated. In r²SCAN+rVV10 it's from the path's start to the saddle.", "eV": {"r²SCAN+rVV10": 0.45, "rev-vdW-DF2": 0.45, "RPBE": 1.12}, "agreement": "The slab's 2 methods with dispersion span 0.00 eV, or 0% of r²SCAN+rVV10's value.", "zero_point_term_to_add_eV": {"r²SCAN+rVV10": 0.0}}, {"quantity": "adsorption energy", "definition": "The energy of the path's start less that of the reactants apart. It's negative where the gas binds, before it reacts. Only places near the reacting sites were searched.", "eV": {"r²SCAN+rVV10": -0.79, "rev-vdW-DF2": -0.36, "RPBE": 0.58}, "agreement": "The slab's 2 methods with dispersion agree on the sign, and span 0.43 eV, or 54% of r²SCAN+rVV10's value. RPBE, without dispersion, has the opposite sign to r²SCAN+rVV10.", "zero_point_term_to_add_eV": {"r²SCAN+rVV10": -0.07}}, {"quantity": "reaction energy", "definition": "The energy of the path's end less that of the reactants apart. It's negative where the step releases energy. The product is the minimum in which this path ends, and may not be the lowest.", "eV": {"r²SCAN+rVV10": -1.24, "rev-vdW-DF2": -0.69, "RPBE": 0.37}, "agreement": "The slab's 2 methods with dispersion agree on the sign, and span 0.55 eV, or 44% of r²SCAN+rVV10's value. RPBE, without dispersion, has the opposite sign to r²SCAN+rVV10.", "zero_point_term_to_add_eV": {"r²SCAN+rVV10": -0.06}}, {"quantity": "reaction energy to the lowest product found", "definition": "The same equation's energy, to the lowest product of a separate search over sites and conformers, which a learned potential proposed and DFT relaxed. No path to that product was calculated. This case's series take this value. Its route or site, before it relaxed: with only the ligand brought to a Cu atom bonded to nine Cu. In it Si65 is bonded to H67, H66, Cl68, Cu51, Cu55 and Cu50; Cl69 is bonded to Cu60, Cu57 and Cu61.", "eV": {"r²SCAN+rVV10": -1.33, "rev-vdW-DF2": -0.8, "RPBE": 0.33}, "agreement": "The slab's 2 methods with dispersion agree on the sign, and span 0.53 eV, or 40% of r²SCAN+rVV10's value. RPBE, without dispersion, has the opposite sign to r²SCAN+rVV10."}], "rate_constants": {"about": "log₁₀ of rates in s⁻¹ over one saddle at one site, by harmonic transition-state theory. Each takes its method's energies, and r²SCAN+rVV10's quantum vibrations of the atoms that the zero-point terms cover, with those under 50 cm⁻¹ raised to that. The spread is that of the methods with dispersion. It isn't the whole error, since tunnelling, other paths, anharmonic motion and the other atoms' entropy are left out. None is given where a barrier is too low for the theory, or from a molecule that the method binds by under 3kT. They haven't been checked against measurements, and aren't rates of growth or etching.", "tables": [{"of": "From the gas over the saddle. It's for a free site and an ideal gas at 1 Torr, and holds while adsorbed molecules mostly desorb again. None is given where they would mostly fill the site.", "rates": [{"celsius": 100, "log10_per_second": {"r²SCAN+rVV10": null, "rev-vdW-DF2": 0.3, "RPBE": -13.8}}, {"celsius": 200, "log10_per_second": {"r²SCAN+rVV10": null, "rev-vdW-DF2": 0.5, "RPBE": -10.6}}, {"celsius": 300, "log10_per_second": {"r²SCAN+rVV10": 4.4, "rev-vdW-DF2": 0.6, "RPBE": -8.5}, "spread_in_decades": 3.8}, {"celsius": 400, "log10_per_second": {"r²SCAN+rVV10": 4.0, "rev-vdW-DF2": 0.8, "RPBE": -7.0}, "spread_in_decades": 3.2}]}, {"of": "From the path's start over the saddle. The molecule can desorb instead, so this doesn't rank gases by how readily they react.", "rates": [{"celsius": 100, "log10_per_second": {"r²SCAN+rVV10": 6.7, "rev-vdW-DF2": 6.7, "RPBE": null}, "spread_in_decades": 0.0}, {"celsius": 200, "log10_per_second": {"r²SCAN+rVV10": 8.0, "rev-vdW-DF2": 8.0, "RPBE": null}, "spread_in_decades": 0.0}, {"celsius": 300, "log10_per_second": {"r²SCAN+rVV10": 8.8, "rev-vdW-DF2": 8.9, "RPBE": null}, "spread_in_decades": 0.1}, {"celsius": 400, "log10_per_second": {"r²SCAN+rVV10": 9.4, "rev-vdW-DF2": 9.5, "RPBE": null}, "spread_in_decades": 0.1}]}, {"of": "Backwards from the path's end over the saddle.", "rates": [{"celsius": 100, "log10_per_second": {"r²SCAN+rVV10": 0.7, "rev-vdW-DF2": 2.4, "RPBE": 2.7}, "spread_in_decades": 1.7}, {"celsius": 200, "log10_per_second": {"r²SCAN+rVV10": 3.3, "rev-vdW-DF2": 4.6, "RPBE": 4.8}, "spread_in_decades": 1.3}, {"celsius": 300, "log10_per_second": {"r²SCAN+rVV10": 4.9, "rev-vdW-DF2": 6.0, "RPBE": 6.2}, "spread_in_decades": 1.1}, {"celsius": 400, "log10_per_second": {"r²SCAN+rVV10": 6.1, "rev-vdW-DF2": 7.0, "RPBE": 7.2}, "spread_in_decades": 0.9}]}]}, "states": {"about": "All of these are r²SCAN+rVV10's, unless a key names another method. An atom's number is its place in the cell, and a bonded neighbour is any atom within about 1.3 times the sum of the covalent radii, which at a saddle can be a mere contact. Energies count from the surface before the step, with any arriving gas far away. An imaginary wavenumber is from DFT's curvature along a direction that the optimiser's model gave, so its size is a lower limit. Stiff vibrations are the harmonic ones above 1300 cm⁻¹, of the atoms around the reacting bonds alone. Where a molecule has no bound empty level, its LUMO is a state of its box. A d band's centre is taken from 10 eV below the Fermi level to 5 eV above. The dipole is the whole cell's, and is positive where its positive end is on top.", "in_order": [{"state": "the surface before the step", "is": "a minimum", "bonded_neighbours_Å": {"Cu60": "9 Cu at 2.50 to 2.52"}, "bader_charges_e": {"Cu60": -0.03}, "work_function_eV": 4.93, "d_band_centres_from_the_fermi_level_eV": {"Cu60": -2.64}, "dipole_e_Å": 0.0}, {"state": "the arriving gas", "is": "a molecule of SiH₂Cl₂", "lengths_Å": {"Si65–Cl68": 2.04}, "stiff_vibrations_per_cm": [2266, 2280], "bonded_neighbours_Å": {"Si65": "H67 1.47, H66 1.47, Cl68 2.04, Cl69 2.04", "Cl68": "Si65 2.04"}, "bader_charges_e": {"Si65": 2.91, "Cl68": -0.78}, "homo_lumo_gap_eV": {"r²SCAN+rVV10": 7.38}}, {"state": "the path's start", "is": "a minimum", "energy_eV": -0.79, "lengths_Å": {"Si65–Cl68": 2.07, "Cl68–Cu60": 3.11}, "stiff_vibrations_per_cm": [1428, 1479], "bonded_neighbours_Å": {"Cu60": "9 Cu at 2.49 to 2.58", "Si65": "H67 1.68, H66 1.68, Cl69 2.06, Cl68 2.07, Cu55 2.31, Cu59 2.31", "Cl68": "Si65 2.07"}, "bader_charges_e": {"Cu60": 0.02, "Si65": 2.32, "Cl68": -0.76, "sum over the atoms from the gas": -0.22}, "work_function_eV": 5.0, "dipole_e_Å": -0.03, "other_bonds_since_the_reactants": "Cu55–Si65, Cu55–H67, Cu59–Si65 and Cu59–H66 formed"}, {"state": "the saddle", "is": "a saddle", "energy_eV": -0.34, "lengths_Å": {"Si65–Cl68": 2.74, "Cl68–Cu60": 2.26}, "imaginary_wavenumber_per_cm": 211, "stiff_vibrations_per_cm": [1459, 1527], "bonded_neighbours_Å": {"Cu60": "Cl68 2.26, 9 Cu at 2.50 to 2.62", "Si65": "H67 1.61, H66 1.62, Cl69 2.04, Cu59 2.29, Cu55 2.29, Cu54 2.46", "Cl68": "Cu60 2.26"}, "bader_charges_e": {"Cu60": 0.16, "Si65": 2.02, "Cl68": -0.59, "sum over the atoms from the gas": -0.43}, "work_function_eV": 5.16, "dipole_e_Å": -0.1, "other_bonds_since_the_reactants": "Cu54–Si65, Cu55–Si65, Cu55–H67, Cu59–Si65 and Cu59–H66 formed"}, {"state": "the path's end", "is": "a minimum", "energy_eV": -1.24, "lengths_Å": {"Si65–Cl68": 4.5, "Cl68–Cu60": 2.36}, "stiff_vibrations_per_cm": [1703, 1711], "bonded_neighbours_Å": {"Cu60": "Cl68 2.36, 9 Cu at 2.45 to 2.57", "Si65": "H67 1.57, H66 1.57, Cl69 2.05, Cu54 2.27, Cu55 2.38, Cu59 2.38", "Cl68": "Cu60 2.36, Cu57 2.37, Cu61 2.37"}, "bader_charges_e": {"Cu60": 0.15, "Si65": 1.94, "Cl68": -0.55, "sum over the atoms from the gas": -0.61}, "work_function_eV": 5.04, "dipole_e_Å": -0.04, "other_bonds_since_the_reactants": "Cu54–Si65, Cu55–Si65, Cu55–H67, Cu57–Cl68, Cu59–Si65, Cu59–H66 and Cu61–Cl68 formed"}]}, "structures": {"about": "Positions in Å of the reacting groups and the atoms that hold them, with the vacuum along +z. The slab is periodic in its plane, so two bonded atoms may be printed a cell apart. The minima and saddles are r²SCAN+rVV10's.", "the path's start": "Cu54 6.28 -0.75 12.13; Cu55 4.98 1.46 12.19; Cu57 5.02 5.83 12.13; Cu59 7.58 1.46 12.19; Cu60 6.28 3.68 12.14; Cu61 7.54 5.83 12.13; Si65 6.28 1.49 14.10; H66 7.93 1.47 13.77; H67 4.64 1.50 13.78; Cl68 6.29 3.24 15.22; Cl69 6.27 -0.13 15.37", "the saddle": "Cu54 6.29 -0.72 12.18; Cu55 4.93 1.44 12.16; Cu57 5.02 5.83 12.13; Cu59 7.64 1.43 12.16; Cu60 6.28 3.68 12.21; Cu61 7.55 5.83 12.13; Si65 6.28 0.98 13.95; H66 7.81 1.51 13.83; H67 4.76 1.51 13.83; Cl68 6.28 3.67 14.47; Cl69 6.29 0.10 15.78", "the path's end": "Cu54 6.29 -0.76 12.13; Cu55 4.94 1.47 12.22; Cu57 4.98 5.84 12.19; Cu59 7.63 1.47 12.22; Cu60 6.29 3.62 12.15; Cu61 7.59 5.84 12.19; Si65 6.28 0.57 13.97; H66 7.48 1.60 14.00; H67 5.10 1.60 14.00; Cl68 6.28 5.07 14.01; Cl69 6.29 -0.30 15.82"}, "run_times": ["search for the step's paths with the learned potential PET-MAD and D3(BJ) (69 atoms): 3,425 s on 16 vCPUs (Intel Xeon).", "first guesses at the step's saddles with the learned potential PET-MAD and D3(BJ) (69 atoms): 267 s on 16 vCPUs (AMD EPYC).", "searches for saddles and their ends with a learned potential, and not DFT, 3 runs (69 atoms): 27 to 533 s each on one shared H100.", "turning groups about their bonds, with no energies: 3 s on 4 vCPUs (AMD EPYC).", "relaxations with a learned potential, and not DFT, 2 runs (69 atoms): 18 to 39 s each on one shared H100.", "checks of the proposed structures with the learned potential PET-MAD and D3(BJ), 2 runs (69 atoms): 17 to 191 s each on 8 vCPUs (AMD EPYC).", "r²SCAN+rVV10 relaxation in our DFT code, with the learned potential PET-MAD choosing the steps, 7 runs (64 to 69 atoms): 72 to 349 s each on 16 vCPUs (AMD EPYC, Intel Xeon).", "r²SCAN+rVV10 single point in our DFT code, with a search for lower electronic states, 10 runs (64 to 69 atoms): 537 to 2,049 s each on 16 vCPUs (AMD EPYC, Intel Xeon).", "r²SCAN+rVV10 relaxation of a molecule in our DFT code, with the learned potential PET-MAD choosing the steps (5 atoms): 16 s on 8 vCPUs (AMD EPYC).", "r²SCAN+rVV10 single point of a molecule in our DFT code, with a search for lower electronic states (5 atoms): 19 s on 8 vCPUs (AMD EPYC).", "r²SCAN+rVV10 search for saddles and their ends in our DFT code, with the learned potential PET-MAD choosing the steps (69 atoms): 2,279 s on 16 vCPUs (AMD EPYC).", "search for the lowest product with the learned potential PET-MAD and D3(BJ) (69 atoms): 390 s on 16 vCPUs (AMD EPYC).", "rev-vdW-DF2 single point in our DFT code, with a search for lower electronic states, 2 runs (64 to 69 atoms): 305 to 382 s each on 16 vCPUs (AMD EPYC).", "RPBE single point in our DFT code, with a search for lower electronic states, 2 runs (64 to 69 atoms): 287 to 354 s each on 16 vCPUs (AMD EPYC, Intel Xeon).", "rev-vdW-DF2 single point of a molecule in our DFT code, with a search for lower electronic states (5 atoms): 14 s on 8 vCPUs (AMD EPYC).", "RPBE single point of a molecule in our DFT code, with a search for lower electronic states (5 atoms): 9 s on 8 vCPUs (AMD EPYC).", "rev-vdW-DF2 single points on 3 structures in our DFT code, with a search for lower electronic states (69 atoms): 1,804 s on 16 vCPUs (AMD EPYC).", "RPBE single points on 3 structures in our DFT code, with a search for lower electronic states (69 atoms): 1,155 s on 16 vCPUs (Intel Xeon).", "r²SCAN+rVV10 force constants by finite differences in our DFT code, 4 runs (64 to 69 atoms): 233 to 2,207 s each on 16 vCPUs (AMD EPYC, Intel Xeon).", "r²SCAN+rVV10 force constants by finite differences in our DFT code (5 atoms): 112 s on 8 vCPUs (AMD EPYC)."]}